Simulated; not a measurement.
{"formula": "GaF3", "space_group": "R-3c", "property": "the gap, split-off energies, and Rashba and valley splittings of an insulator", "method": {"name": "a study of the band edges with spin–orbit coupling, starting from the crystal as relaxed in r²SCAN", "program": "dft", "settings": {"functional": "r2SCAN"}, "run_in": "r²SCAN with spin–orbit coupling", "as_run": ["The DFT code calculated the crystal again in r²SCAN with spin–orbit coupling, self-consistently and with no atom moved."], "in_general": "The DFT code finds the band edges self-consistently with spin–orbit coupling, on the ground state's structure. A Rashba or other linear coefficient is half the slope at which the spins' branches part, from where time reversal joins them. In r²SCAN, split-off energies lie typically 5% under the measurements in Carrier and Wei (arXiv:cond-mat/0403409). One giant Rashba splitting matches Sakano's photoemission (arXiv:1205.3005). The gaps are too narrow. The DFT code gives the levels and spins. Our own scripts take their differences and slopes, and take the crystal field out of a split-off energy by Hopfield's model."}, "notes": ["The DFT code calculated the crystal again in r²SCAN with spin–orbit coupling, self-consistently and with no atom moved.", "The crystal has an inversion, which with time reversal keeps every level twofold, so no band's spins are split."], "values": {"band_gap_with_spin–orbit_coupling_in_r²SCAN_in_eV": 6.22, "split-off_energy_of_the_valence_edge_in_r²SCAN_in_eV": null, "spin_splitting_at_the_valence_edge_in_r²SCAN_in_meV": 0, "linear_coefficient_of_the_valence_edge's_spin_splitting_in_r²SCAN_in_eV_Å": 0, "share_of_Rashba's_pattern_in_the_valence_edge's_spins_in_r²SCAN_in_%": 0, "share_of_the_valence_edge's_spins_on_one_axis_in_r²SCAN_in_%": null, "overall_share_of_the_valence_edge's_spins_on_one_axis_in_r²SCAN_in_%": null, "split-off_energy_of_the_conduction_edge_in_r²SCAN_in_eV": null, "spin_splitting_at_the_conduction_edge_in_r²SCAN_in_meV": 0, "linear_coefficient_of_the_conduction_edge's_spin_splitting_in_r²SCAN_in_eV_Å": 0, "share_of_Rashba's_pattern_in_the_conduction_edge's_spins_in_r²SCAN_in_%": 0, "share_of_the_conduction_edge's_spins_on_one_axis_in_r²SCAN_in_%": null, "overall_share_of_the_conduction_edge's_spins_on_one_axis_in_r²SCAN_in_%": null, "valley_splitting_of_the_valence_edge_in_r²SCAN_in_meV": 0}, "structure": {"cell": {"a": 4.937, "c": 13.103}, "sites": [["Ga", "6b", 0, 0, 0], ["F", "18e", 0.3807, 0, 0.25]], "relaxed_in": "r²SCAN", "starting_structure": "a measured one from the Crystallography Open Database"}, "notes_on_the_results": {"notes": ["Band gap with the coupling: 6.22 eV, indirect, from a point near k = (0.11, 0.11, 0) to Γ, against 6.22 eV without it. At the conduction edge's k-point the direct gap is only 6.5 meV wider. Here k is in the reciprocal axes of the conventional cell.", "Without the coupling, neither edge is a threefold level that lies clear of the other bands, so no split-off energy is given."]}, "run_times": {"this_calculation": ["r²SCAN+SOC single point with band energies (8 atoms, 100 k-points, with a search for the band edges over many further k-points): 26 s on 16 vCPUs (Intel Xeon)."]}}